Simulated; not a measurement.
{"formula": "Ni4PdCu3", "space_group": "P2/c", "property": "plasma frequency and Fermi velocity", "method": {"name": "r²SCAN", "program": "The DFT code and BoltzTraP2 26.3.1", "known_error": "In our tests on 28 metals, its plasma frequencies missed the measured ones by 13% in the median and were mostly too high, most of all in the magnets Fe and FeSn, at 1.7 and 2.6 times the measured."}, "notes": ["BoltzTraP2 interpolated the bands from 13763 irreducible k-points. The sums over the Fermi surface are at 300 K, without spin–orbit coupling. The plasma frequency is Drude's, unscreened. All electrons are taken to have one mean free path λ, which isn't calculated. Correlations that make electrons heavier are left out.", "These are the figures of the magnetic order that is given, and can change much with that order.", "The remaining notes are on the crystal's structure and ground state.", "r²SCAN can give a metal moments that are too large, or that the real one lacks, and can choose the wrong order."], "caution": "The crystal's structure or ground state is in some doubt; see the notes after the results.", "structure": {"cell": {"a": 4.348, "b": 5.132, "c": 8.385, "beta": 100.87}, "sites": [["Ni", "2e", 0, 0.1179, 0.25], ["Ni", "2f", 0.5, 0.8901, 0.25], ["Ni", "4g", 0.2498, 0.1146, 0.0016], ["Pd", "2e", 0, 0.6264, 0.25], ["Cu", "2f", 0.5, 0.366, 0.25], ["Cu", "4g", 0.2589, 0.3701, 0.5009]], "relaxed_in": "r²SCAN", "starting_structure": "a calculated one from the Alexandria database"}, "values": {"plasma_frequency_eV": 5.28, "rms_fermi_velocity_1e5_m_per_s": 3.78, "resistivity_times_mean_free_path_1e-16_ohm_m2": 10.3, "lowest_plasma_frequency_eV": 5.24, "highest_plasma_frequency_eV": 5.31, "resistivity_times_mean_free_path_along_best_axis_1e-16_ohm_m2": 9.86, "resistivity_times_mean_free_path_along_worst_axis_1e-16_ohm_m2": 10.7, "spin_polarisation_of_current_percent": 79}, "ground_state": {"method": "r²SCAN", "program": "dft", "energy_above_hull_meV_per_atom": 89, "magnetic_order": "ferromagnetic", "kind_of_order_is_decided_in_this_method": false}, "notes_on_the_results": {"notes": ["The plasma frequency is 5.31 eV at 4° from [101], 5.29 along b and 5.24 at 23° from a, with a root mean square of 5.28.", "The resistivity times λ is 9.86 × 10⁻¹⁶ Ω m² along b, 10.3 at 4° from a and 10.7 at 4° from the normal to the ab plane, with a harmonic mean of 10.3.", "The mean plasma frequency is 5.00 eV for the majority spin and 1.70 eV for the minority spin, which add in squares. In these sums the two spins have 0.16 and 0.70 states per eV and atom, with root-mean-square velocities of 8.40 and 1.34 × 10⁵ m/s. With one relaxation time, the current's spin polarisation is 79%, in favour of the majority spin.", "The remaining notes are on the crystal's structure and ground state.", "The magnetic order is undecided, since the lowest states are too close to rank with confidence."]}, "run_times": {"this_property": ["r²SCAN single point with band energies, 109 runs (16 atoms, 480 k-points, spin-polarised): from 63 s (bands at 130 k-points) to 6.0 min (bands at 243 k-points) on 16 vCPUs, summing to 4.5 h.", "BoltzTraP2, band interpolation and Boltzmann transport, 4 runs (16 atoms): from 27 s (24 bands, 130 irreducible k-points) to 63 s (26 bands, 2,324 irreducible k-points) on 4 vCPUs (AMD EPYC), summing to 2.5 min.", "BoltzTraP2, band interpolation and Boltzmann transport, 2 runs (16 atoms, 26 bands): 3.0 min (6,546 irreducible k-points) and 9.1 min (13,763 irreducible k-points) on 32 vCPUs.", "Together these used 78 vCPU-hours."]}}